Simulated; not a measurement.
{"formula": "Ru5Pt", "space_group": "Amm2", "property": "orbital make-up of the electronic states", "method": {"name": "r²SCAN, with Löwdin's projections of the states", "program": "our DFT code", "known_error": "In our tests on 61 crystals, our DFT code and VASP agreed within 0.05 eV on a centre and 1 point on a share nine times in ten, but another choice of orbitals often changes a share by 10 to 60% of itself, and typically moves a centre by 0.1 eV, or by 0.3 for an early metal's d and 0.7 for a metal's p."}, "notes": ["Our DFT code projects the states on free atoms' orbitals, made orthogonal by Löwdin's method, and our own script averages over energy, so counts and shares are approximate.", "A shell's centre is the mean energy of the middle 80% of its filled states, over all its element's atoms, and its marks are the means around their 10% and 90% points. Its count includes its share of the bonds, so a formally empty shell has one too.", "Energies are from the Fermi level, and states are counted down to −12 eV. A shell may have gaps between its marks, so its centre is a mean and needn't be a level. Weight in a distant band can pull a mark far out, and the centre too.", "Densities of states are of both spins, and are converged to about 5%, except beside narrow peaks and in dips. Those at the Fermi level are averaged over about 0.1 eV, so beside a steep edge they take in its tail.", "The rest of the states lies in shells that aren't named, such as most elements' outer s, or in no orbital, as between the atoms. Most metals' empty p shells aren't projected on, so their neighbours' counts and shares take in part of that weight.", "These states are calculated without spin–orbit coupling, which would split Pt 5d."], "values": {"filled_shells": {"Ru 4d": {"electrons_per_atom": 7.1, "centre_eV": -3.32, "lower_mark_eV": -6.0, "upper_mark_eV": -0.9}, "Pt 5d": {"electrons_per_atom": 8.8, "centre_eV": -4.55, "lower_mark_eV": -6.6, "upper_mark_eV": -1.6}}, "states_at_the_fermi_level_per_eV_per_atom": 0.73, "mean_states_per_eV_per_atom_in_ranges_from_the_fermi_level": {"−1.5 to 0 eV": 0.85, "−0.3 to 0 eV": 0.74, "0 to 0.3 eV": 0.93, "0 to 1.5 eV": 1.33}, "shares_at_the_fermi_level_percent": {"Ru 4d": 83, "Pt 5d": 10, "the rest": 7}, "states_at_the_fermi_level_per_eV_per_atom_of_its_element": {"Ru 4d": 0.73, "Pt 5d": 0.46}}, "structure": {"cell": {"a": 4.304, "b": 2.714, "c": 14.152}, "sites": [["Ru", "2a", 0, 0, 0], ["Ru", "2a", 0, 0, 0.3286], ["Ru", "2a", 0, 0, 0.6647], ["Ru", "2b", 0.5, 0, 0.1122], ["Ru", "2b", 0.5, 0, 0.7707], ["Pt", "2b", 0.5, 0, 0.4414]], "relaxed_in": "r²SCAN", "starting_structure": "a calculated one from the Alexandria database"}, "ground_state": {"method": "r²SCAN", "program": "our DFT code", "energy_above_hull_meV_per_atom": 20, "magnetic_order": "none"}, "notes_on_the_results": {"notes": ["Within 1.5 eV of the Fermi level the density of states, per eV and atom and averaged over about 0.1 eV, is highest (1.66) at +1.35 eV. Within 1.5 eV of the Fermi level it is lowest (0.70) at −0.10 eV."]}, "run_times": {"this_property": ["Our DFT code, r²SCAN single point with density of states (6 atoms, 1,352 k-points, 9,375-point k-mesh for the density of states): 51 s on 16 vCPUs (AMD EPYC)."]}}